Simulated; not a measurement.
{"formula": "Sr2ZnBi2", "space_group": "Pbcm", "property": "band gap under pressure", "method": {"name": "r²SCAN+rVV10, from cells of slightly less and more volume with the shape and atoms relaxed, at 0 K", "program": "dft", "known_error": "In our tests of r²SCAN on nine mostly stiff crystals without moments, the gap's dE/d ln V was on average 1.0 eV from the measured one and its dE/dP 7 meV per GPa, though a soft crystal's error per GPa can be many times that."}, "notes": ["The remaining notes are on the crystal's structure and ground state.", "The ground state's two gaps alone don't show whether spin–orbit coupling has inverted the bands.", "Without spin–orbit coupling, the gap in r²SCAN+rVV10 of a compound of Pb, Bi or Po can be far wider than the real one, as it is in PbTe and Bi₂Te₃.", "With spin–orbit coupling a gap in r²SCAN+rVV10 is usually too narrow, unless the bands are inverted, so it needn't be nearer the real one than the gap without."], "caution": "Some of these results are doubtful; see the notes after them.", "structure": {"cell": {"a": 9.45, "b": 8.188, "c": 8.634}, "sites": [["Sr", "4c", 0.1065, 0.25, 0], ["Sr", "4c", 0.6372, 0.25, 0], ["Zn", "4d", 0.3812, 0.0804, 0.25], ["Bi", "4d", 0.1304, 0.9282, 0.25], ["Bi", "4d", 0.3673, 0.4132, 0.25]], "relaxed_in": "r²SCAN+rVV10", "starting_structure": "a calculated one from the Alexandria database"}, "values": {"gap_slope_with_pressure_meV_per_GPa": -51.8, "gap_slope_with_log_volume_eV": 1.78, "least_direct_gap_slope_with_log_volume_eV": null, "hydrostatic_bulk_modulus_GPa": 34.3}, "ground_state": {"method": "r²SCAN+rVV10", "program": "dft", "energy_above_hull_meV_per_atom": 0, "band_gap_eV": 0.44, "band_gap_with_spin_orbit_eV": 0.07, "magnetic_order": "none"}, "notes_on_the_results": {"notes": ["With 2% less and more volume (steps of 0.02 in ln V), and the shape and atoms relaxed, the pressure changes by +0.72 and −0.66 GPa, which is a bulk modulus of 34.3 GPa. Each 1% of volume changes a by 0.35%, b by 0.26% and c by 0.39%.", "The r²SCAN+rVV10 gap changes by −37 meV when squeezed and by +34 meV when stretched, so dE/d ln V is 1.78 eV and dE/dP is −51.8 meV per GPa.", "The least direct gap changes by −41 meV when squeezed and by −37 meV when stretched. Those make no single slope. The squeezed side alone gives a dE/d ln V of 2.07 eV and the stretched side −1.84, and neither counts as a result.", "Spin–orbit coupling more than halves the gap in r²SCAN+rVV10, so these values, which leave it out, may be far off."]}, "run_times": {"this_property": ["r²SCAN+rVV10 relaxation in a fixed cell, 6 runs (20 atoms, 72 k-points): from 17 s (2 steps) to 48 s (4 steps) on 16 vCPUs, summing to 2.9 min.", "r²SCAN+rVV10 single point with band energies, 3 runs (20 atoms, 36 k-points, bands at 43 k-points): 15 to 17 s each on 16 vCPUs (AMD EPYC), summing to 49 s.", "Together these used 60 vCPU-minutes."]}}